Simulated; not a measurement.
{"formula": "Sr2RuZn6", "space_group": "P-3m1", "property": "relaxed structure and formation energy", "method": {"name": "r²SCAN", "program": "dft", "known_error": "On alloys and other crystals with few anions or none in our tests, it missed measured formation enthalpies by 0.05 eV per atom and volumes by 1.5% on average. Its competing phases and elements may have used any of our builds. Put on one zero, their energies agreed within 0.13 meV per atom in nine of ten, but about one magnetic run in fifty ended in another state."}, "notes": ["A learned potential took the relaxation's first steps, and DFT finished it. No distortion of lower symmetry was looked for, except any that an order of spins or orbitals brings, so the crystal may be unstable against one.", "The hull is built from a list of measured and predicted phases of these elements, in the same method. Most of those were relaxed by a learned potential and then loosely by DFT, which in a few left the potential's cell as it was.", "In our tests the cohesive energies of 22 transition metals missed by 0.4 eV per atom on average, and a compound carries its elements' errors in proportion.", "The states at the Fermi level are averaged over about 0.1 eV.", "The formation energy is relative to fcc Sr (ferromagnetic in r²SCAN, unlike the real metal; the moments lower that metal by about 8 meV per Sr atom), hcp Ru and hcp Zn.", "Our list of phases has no other structure of this formula, so none was compared."], "structure": {"cell": {"a": 5.947, "c": 5.838}, "sites": [["Sr", "2d", "1/3", "2/3", 0.15], ["Ru", "1a", 0, 0, 0], ["Zn", "6i", 0.1666, 0.8334, 0.6716]], "relaxed_in": "r²SCAN", "before_relaxation": {"source": "a calculated one from the Alexandria database", "space_group": "P-3m1", "cell": {"a": 6.059, "c": 5.831}, "sites": [["Sr", "2d", "1/3", "2/3", 0.1538], ["Ru", "1a", 0, 0, 0], ["Zn", "6i", 0.1675, 0.8325, 0.6738]]}}, "values": {"formation_energy_eV_per_atom": -0.134, "energy_above_hull_meV_per_atom": 91, "cohesive_energy_eV_per_atom": 2.21, "band_gap_eV": 0.0, "states_at_fermi_level_per_eV_per_atom": 0.48, "unenhanced_sommerfeld_coefficient_mJ_per_K2_per_mol_of_atoms": 1.14, "density_g_per_cm3": 6.21, "volume_Å3_per_atom": 19.86, "magnetic_order": "none", "dimensions_of_bonding": 3, "is_polar": false, "nearest_neighbours_Å": {"Ru–Zn": 2.57, "Sr–Zn": 3.15}, "neighbours": {"Sr": "12 Zn (6 at 3.15, 3 at 3.28 and 3 at 3.50 Å), 3 Ru at 3.54 Å and 3 Sr at 3.85 Å", "Ru": "6 Zn at 2.57 Å and 6 Sr at 3.54 Å [icosahedron]", "Zn": "1 Ru at 2.57 Å, 6 Zn (2 at 2.64 and 4 at 2.97 Å) and 4 Sr (2 at 3.15, 1 at 3.28 and 1 at 3.50 Å)"}, "lowest_mixture_of_other_formulas": [{"formula": "SrZn5", "space_group": "Pnma", "share_of_atoms": 0.444, "formation_energy_eV_per_atom": -0.26, "structure_is_from": "the Materials Project"}, {"formula": "SrZn2", "space_group": "Imma", "share_of_atoms": 0.444, "formation_energy_eV_per_atom": -0.246, "structure_is_from": "the Materials Project"}, {"formula": "Ru", "share_of_atoms": 0.111}], "energy_above_that_mixture_meV_per_atom": 91}, "notes_on_the_results": {"notes": ["No lower state came from starting with parallel or opposed spins."]}, "run_times": {"relaxation_and_ground_state": ["The learned potential PET-MAD, first guess at the structure, which DFT may not use (9 atoms): 13 s on 4 vCPUs (AMD EPYC).", "r²SCAN single point, 7 runs (9 atoms): from 8 s (6×6×6 k-mesh, light settings) to 19 s (675 k-points) on 4 vCPUs (AMD EPYC), summing to 87 s.", "r²SCAN single point, 3 runs (18 atoms, spin-polarised, light settings): from 7 s (108 k-points) to 14 s (90 k-points) on 16 vCPUs (AMD EPYC), summing to 34 s.", "r²SCAN relaxation (9 atoms, 336 k-points, 5 steps): 10 s on 16 vCPUs (AMD EPYC).", "r²SCAN single point with band energies (9 atoms, 336 k-points, bands at 177 k-points): 10 s on 16 vCPUs (AMD EPYC).", "Together these used 21 vCPU-minutes."]}}